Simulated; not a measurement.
{"formula": "PbCrO3", "space_group": "Pm-3m", "property": "magnetocrystalline anisotropy and orbital moments", "method": {"name": "r²SCAN with spin–orbit coupling, by second variation with a local stand-in for r²SCAN's exchange–correlation kernel in the spins' response", "program": "dft", "known_error": "On 20 ferromagnetic metals in our tests, given their measured structures and orders, it had the measured easy direction for 15 and the anisotropy constant within a factor of two for 10, but another order can reverse its sign."}, "notes": ["The finest k-mesh has 686 points, with 45 empty bands and a smearing of 0.1 eV.", "By its cubic symmetry the crystal has no anisotropy of second order.", "The remaining notes are on the crystal's structure and ground state.", "r²SCAN+U can choose the wrong magnetic order, or give one to a crystal that really has none."], "caution": "The crystal's structure or ground state is in some doubt; see the notes after the results.", "structure": {"cell": {"a": 3.854}, "sites": [["Pb", "1a", 0, 0, 0], ["Cr", "1b", 0.5, 0.5, 0.5], ["O", "3c", 0, 0.5, 0.5]], "relaxed_in": "r²SCAN+U (U = 1 eV on Cr)", "starting_structure": "a calculated one from the Materials Project"}, "values": {"anisotropy_constant_MJ_per_m3": null}, "ground_state": {"method": "r²SCAN+U", "program": "dft", "energy_above_hull_meV_per_atom": 137, "magnetic_order": "ferromagnetic"}, "notes_on_the_results": {"notes": ["None of the figures below is given as a value, since it is an oxide or a halide that comes out as a metal, which is often false and then spoils the anisotropy.", "Spin–orbit coupling is added to the collinear state by second variation. In r²SCAN the spin moments within atomic spheres are Pb −0.03, Cr 1.85, O −0.06 μB. This calculation leaves out the U, so its moments and gap differ from the ground state's. The net spin moment gives μ₀M = 0.41 T.", "Orbital moments within atomic spheres, in second variation, with the spins along a, and positive where parallel to the atom's spin: Pb 0.004; Cr −0.014 μB.", "The remaining notes are on the crystal's structure and ground state.", "The Cr ions lie on a symmetry axis and, by a rough count from the net moment, may have their d level partly filled. Uniform strains that split it led to no clearly lower state, but no run started from a Jahn–Teller distortion that alternates from ion to ion. So r²SCAN+U could have missed a gap that needs such a distortion, or an order of the orbitals or charges.", "The crystal comes out as a metal with its U, which suits insulators: a U favours moments, and an order of charges or orbitals that would open a gap can be missed."]}, "run_times": {"this_property": ["r²SCAN single point with force-theorem magnetic anisotropy (5 atoms, 686 k-points, spin-polarised): 9 s on 4 vCPUs (AMD EPYC)."]}}